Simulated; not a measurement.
{"formula": "Hg3BeTe4", "space_group": "P-43m", "property": "Seebeck coefficient against doping and temperature", "of": {"carriers": "electrons"}, "method": {"name": "Boltzmann equation at a constant relaxation time, on HSE06's bands with spin–orbit coupling, as our own script fitted them to its levels and r²SCAN's", "program": "The DFT code and BoltzTraP2 26.3.1", "known_error": "In our tests on 16 doped crystals with gaps under 1 eV in r²SCAN, it missed 66 measured coefficients by 20 μV/K in the median, and nine in ten by under 70."}, "notes": ["BoltzTraP2 interpolated the bands from 84 k-points that symmetry leaves distinct, and misses further points near the edges by about 1 meV.", "Each mass is that of one parabolic band with as many electrons and the same conductivity or Seebeck coefficient. Those are of the electrons alone, and count the undoped crystal's own among them.", "While one sign of carrier conducts, the coefficient depends on how the relaxation time changes with energy, and not on its length. The second set of values has scattering in proportion to the density of states, which in doped crystals missed measurements by more, nearly always falling short, and sometimes had the wrong sign.", "Doping only moves the Fermi level in the static crystal's bands, which is crude at 10²¹ per cm³. Phonon drag and polarons are left out, and whether the crystal can be so doped or so heated isn't calculated.", "The remaining notes are on the crystal's structure and ground state.", "The ground state's two gaps alone don't show whether spin–orbit coupling has inverted the bands.", "Without spin–orbit coupling, a narrow gap in r²SCAN+rVV10 of a compound of Sb, Te, Hg or Tl can be too wide as well as too narrow.", "With spin–orbit coupling a gap in r²SCAN+rVV10 is usually too narrow, unless the bands are inverted, so it needn't be nearer the real one than the gap without."], "caution": "Some of these results are doubtful; see the notes after them.", "values": {"net_doping_per_cm3": [1e+18, 1e+19, 1e+20, 1e+21], "seebeck_coefficient_microvolt_per_K": {"300 K": [-153, -49, null, null], "600 K": [-242, -96, null, null], "900 K": [-287, -144, null, null]}, "seebeck_coefficient_with_scattering_by_density_of_states_microvolt_per_K": {"300 K": [-100, -16, null, null], "600 K": [-175, -39, null, null], "900 K": [-221, -66, null, null]}, "conductivity_over_relaxation_time_1e18_per_ohm_m_s": {"300 K": [0.39, 2.9, null, null], "600 K": [0.34, 2.7, null, null], "900 K": [0.32, 2.5, null, null]}, "undoped_seebeck_coefficient_microvolt_per_K": {"600 K": -398, "900 K": -258}, "undoped_seebeck_coefficient_with_scattering_by_density_of_states_microvolt_per_K": {"600 K": -496, "900 K": -322}, "undoped_conductivity_over_relaxation_time_1e18_per_ohm_m_s": {"600 K": 0.0081, "900 K": 0.11}, "undoped_carriers_of_each_sign_per_cm3": {"600 K": 2e+16, "900 K": 3.1e+17}, "fermi_level_above_the_conduction_band_bottom_eV": {"300 K": [0.05, 0.22, null, null], "600 K": [0.0, 0.2, null, null], "900 K": [-0.06, 0.17, null, null]}, "conductivity_mass_in_electron_masses": {"300 K": [0.072, 0.099, null, null], "600 K": [0.083, 0.1, null, null], "900 K": [0.096, 0.11, null, null]}, "seebeck_mass_in_electron_masses": {"300 K": [0.063, 0.077, null, null], "600 K": [0.068, 0.08, null, null], "900 K": [0.077, 0.089, null, null]}, "highest_power_factor_over_relaxation_time_1e10_W_per_m_K2_s": {"300 K": 0.92, "600 K": 3.9, "900 K": 11}, "doping_at_that_power_factor_per_cm3": {"300 K": 1e+18, "600 K": 6e+19, "900 K": 8e+19}, "seebeck_coefficient_at_that_power_factor_microvolt_per_K": {"300 K": -133, "600 K": -62, "900 K": -98}, "with_a_coefficient_of_at_least_100_microvolt_per_K": {"highest_power_factor_over_relaxation_time_1e10_W_per_m_K2_s": {"600 K": 2.6, "900 K": 6.8}, "doping_at_that_power_factor_per_cm3": {"600 K": 5e+18, "900 K": 4e+19}, "seebeck_coefficient_at_that_power_factor_microvolt_per_K": {"600 K": -129, "900 K": -100}}, "gap_of_these_bands_eV": 0.63}, "structure": {"cell": {"a": 6.295}, "sites": [["Hg", "3c", 0, 0.5, 0.5], ["Be", "1a", 0, 0, 0], ["Te", "4e", 0.227, 0.227, 0.227]], "relaxed_in": "r²SCAN+rVV10", "starting_structure": "a calculated one, made by putting other elements into a structure from the Materials Project or the Crystallography Open Database and relaxing it with the learned potential PET-OMat"}, "ground_state": {"method": "r²SCAN+rVV10", "program": "dft", "energy_above_hull_meV_per_atom": 28, "magnetic_order": "none"}, "notes_on_the_results": {"notes": ["The bands are r²SCAN's, corrected by a fit to HSE06's own levels at 34 k-points. Near the edges the fit misses a point that is left out of it by about 2 meV, on average.", "The bands have a gap of 0.63 eV, against a gap of 0.29 eV in r²SCAN with spin–orbit coupling.", "Within 0.3 eV of their bottom, the conduction bands have minima at Γ (one valley).", "The undoped crystal's own electrons and holes change the coefficient by 10 μV/K or more up to 10¹⁸ per cm³ at 900 K, and the second set's often at heavier doping and lower temperature too. Those values hang on the gap, and on giving electrons and holes the same relaxation time.", "The undoped values hang on the gap, and the coefficient above all on the assumption that electrons and holes have the same relaxation time. At 600 K they hold only for a perfect crystal, since a real one's defects can outnumber so few carriers. At 300 K the gap is too wide for the sums to give them.", "A null Seebeck coefficient at one doping is where the Fermi level would lie over 0.5 eV beyond the gap, which wasn't calculated.", "The highest power factor is sought among the dopings of 10¹⁷ to 10²¹ per cm³ that give the coefficient the carriers' own sign, and leave the Fermi level within 0.5 eV of the gap. At 600 and 900 K it is still rising at one of those limits. At 600 and 900 K its coefficient is under 100 μV/K in size, so the carriers' own conduction of heat would leave a poor thermoelectric."]}, "run_times": {"this_property": ["r²SCAN single point, 2 runs (8 atoms): 8 s (54 k-points) and 9 s (256 k-points) on 4 vCPUs (AMD EPYC).", "r²SCAN single point with band energies, 2 runs (8 atoms, 5×5×5 k-mesh): 8 s (bands at 2 k-points) and 12 s (bands at 36 k-points) on 4 vCPUs (AMD EPYC).", "r²SCAN+SOC single point with band energies, 4 runs (8 atoms, 5×5×5 k-mesh): from 10 s (bands at 8 k-points) to 29 s (bands at 60 k-points) on 16 vCPUs, summing to 68 s.", "r²SCAN+SOC single point with band energies (8 atoms, 5×5×5 k-mesh, bands at 4 k-points): 46 s on 4 vCPUs (Intel Xeon Platinum 8259CL).", "Gaussian-process model of a hybrid's correction to the bands, 3 runs: 1 to 2 s each on 4 vCPUs (AMD EPYC), summing to 4 s.", "HSE06+SOC single point with band energies, 3 runs (8 atoms, 3×3×3 k-mesh, light settings): from 68 s (bands at 9 k-points) to 2.6 min (bands at 12 k-points) on 16 vCPUs (AMD EPYC), summing to 4.9 min.", "BoltzTraP2, band interpolation and Boltzmann transport (8 atoms, 14 bands, 84 irreducible k-points): 9 s on 4 vCPUs (AMD EPYC).", "BoltzTraP2, band interpolation and search for valleys (8 atoms, 14 bands, 84 irreducible k-points): 6 s on 4 vCPUs (AMD EPYC).", "Together these used 1.7 vCPU-hours."]}}